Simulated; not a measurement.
{"step": "Al(acac)(CH3)* → Al(CH3)* + acac*", "abbreviations": {"acac": "acetylacetonate, C5H7O2"}, "face": "NiAl(100)", "about": "Part of a network of reactions for the thermal atomic layer deposition of NiAl on itself. The slab was cut from the crystal at rev-vdW-DF2's lattice (a = 2.881 Å), and is 8.6 Å thick, with its lowest 57% of atoms held and Al outermost. In rev-vdW-DF2 its surface energy is 26% above that of the lowest face that was tried, (110), at chemical potentials midway between those of the film's equilibria with its two neighbouring solids. In rev-vdW-DF2's tests of this slab with Cl, CO and an adatom, a finer k-mesh than the energies' moved an energy of adsorption by up to 0.02 eV (1.4%), a wider cell (where the site was the same) by 0.007 eV (0.4%), and more held layers by 0.03 eV (1.9%), where the percentages are of those energies' mean size.", "method": "Plane-wave PAW DFT in our DFT code. rev-vdW-DF2 made the structures and vibrations, from starts that learned potentials proposed, and r²SCAN+rVV10, optB88-vdW and RPBE are single points on those structures. optB88-vdW is close kin to rev-vdW-DF2, so their agreement shows little, and RPBE has no dispersion, so it binds large fragments too weakly. A star marks what is adsorbed. Each fragment is alone in its cell on a clean face, where a film that grows is crowded and rough. Energies are electronic, with no zero-point energy unless they say so. The slab is Al48Ni36, with its lowest 48 atoms held, in a cell of 1.00 nm² by 27.5 Å, with a dipole correction. Its k-mesh is 2×2 shifted for structures and 3×3 shifted for energies, which are extrapolated from a Gaussian smearing of 0.2 eV. Each energy had a search for lower electronic states. rev-vdW-DF2's also tested for a magnet, and the other methods have spin only where it found one. Wavenumbers are with the slab held still, so by the reduced mass the stretch of a bond to one of its atoms is too low, by up to about half where that atom is much the lighter. Reactants and products are each at their lowest found, and apart, from runs that aren't among those timed here. Atoms count as bonded within 1.22 times the sum of their covalent radii plus 0.1 Å, and hollows of different stacking aren't told apart.", "search": "The learned potential PET-MAD began 32 scans, and refined the lowest, which it also tried at 24 other places. Another learned potential climbed from 32 copies of the lowest tops. DFT tried 2 of the lowest paths, and a lower one may exist. Moves between sites and conformers are taken to be faster than the step. One calculator jumped between all these structures, which is the likely cause of any warning on its trajectory's energy.", "known_errors": ["Against 15 barriers of small molecules on Ru, Rh, Ir and NiAl, derived from measurements (three are those of functionals that match molecular beams, one of them RPBE), the mean absolute error was 0.41 eV (46% of the mean size) in rev-vdW-DF2, 0.50 (55%) in r²SCAN+rVV10, 0.35 (39%) in optB88-vdW and 0.16 (18%) in RPBE. On average rev-vdW-DF2 put the 7 from the gas 0.56 eV (77%) too low, the 5 splittings on the surface 0.29 eV (31%) too low and the 3 recombinations 0.28 eV (22%) too high. In rev-vdW-DF2, 29 differences between them of over 0.2 eV (0.87 on average) were 58% off, and 86% had the right sign. So rev-vdW-DF2 missed our pass mark (0.2 eV and 25%, with differences under 50% off and 85% right in sign). RPBE met it. Trends between faces are barely tested. No measured case had a halogen, a precursor or a large ligand, or was on Mo or a silicide.", "In all 26 whole reactions that were checked against tabulated enthalpies (of metal halides, carbonyls and RuO₄), all four methods put the way from the gaseous precursor to the film too far uphill, by a mean 1.6 to 1.9 eV a molecule (47% to 57% of the mean size). Their spread doesn't show this error, and how it's shared among the steps is unknown.", "A random 162 steps were searched again on PET-MAD alone, about three times as hard and from another seed. In rev-vdW-DF2 its top was over 0.1 eV lower (about 14% of a typical barrier) in 24, and that much higher in 11. Only 10 of the lower ones were converged saddles that lead to the products, and those were at most 0.5 eV lower.", "As a test of the program alone, VASP made r²SCAN+rVV10 single points on the same structures for 1099 steps of smaller fragments without spin. Its barriers differed from our DFT code's by a mean 0.004 eV (0.6% of their mean size), and by at most 0.03."], "outcome": "The top is a saddle that was converged on DFT's forces, with a negative curvature along its mode. DFT relaxations from its two sides gave the structures before and after it. Those could stop at 0.05 eV/Å, so either may be a shelf and no true minimum.", "top_above_the_reactants_eV": {"rev-vdW-DF2": 0.97, "r²SCAN+rVV10": 1.15, "optB88-vdW": 1.05, "RPBE": 0.7, "range": "0.45 eV, 47% of their mean size (0.18 eV without RPBE)"}, "reaction_energy_eV": {"rev-vdW-DF2": 0.06, "r²SCAN+rVV10": 0.24, "optB88-vdW": 0.1, "RPBE": -0.17, "range": "0.41 eV, 288% of their mean size (0.18 eV without RPBE)", "signs": "differ, but only by RPBE's"}, "rates": {"about": "By transition-state theory, at kT/h over the highest in free energy of the top and the two sides, with no tunnelling, diffusion or count of equivalent paths. Where two fragments meet, a constant is per site, and is to be multiplied by both coverages. The adsorbate's atoms vibrate harmonically on a rigid slab, with imaginary modes and those under 50 cm⁻¹ raised to that, which understates the entropy of what is loosely bound.", "°C": [200, 300, 400], "forward": {"rev-vdW-DF2_zero_point_change_to_the_top_eV": 0.0, "rev-vdW-DF2_prefactor_over_the_top_at_300_°C_per_s": "5.9e+13", "log10_rate_constant_per_s": {"rev-vdW-DF2": [3.3, 5.2, 6.5], "r²SCAN+rVV10": [1.4, 3.6, 5.2], "optB88-vdW": [2.5, 4.5, 5.9], "RPBE": [6.2, 7.6, 8.5], "range": [4.8, 4.0, 3.3], "range_without_RPBE": [1.9, 1.6, 1.3]}}, "backward": {"rev-vdW-DF2_zero_point_change_to_the_top_eV": 0.03, "rev-vdW-DF2_prefactor_over_the_top_at_300_°C_per_s": "2.7e+13", "log10_rate_constant_per_s": {"rev-vdW-DF2": [3.3, 5.1, 6.4], "r²SCAN+rVV10": [3.3, 5.1, 6.4], "optB88-vdW": [2.9, 4.8, 6.1], "RPBE": [3.7, 5.4, 6.6], "range": [0.8, 0.6, 0.5], "range_without_RPBE": [0.4, 0.3, 0.3]}}}, "in_rev-vdW-DF2": {"apart": {"Al(acac)(CH3)*": "C to 1 Al (×2); O to 1 Al (×2)", "Al(CH3)*": "Al to 4 Al", "acac*": "C to 1 Al (×3); O to 2 Al (×2)"}, "along_the_path": {"before": {"eV_against_the_top_on_the_structures_mesh": -0.87, "parting_Al1–O11_Å": 1.95, "bonded": "Al to 3 Al; O to 1 Al (×2); C to 1 Al"}, "top": {"eV_against_the_top_on_the_structures_mesh": 0.0, "parting_Al1–O11_Å": 3.38, "bonded": "Al to 2 Al; O to 1 Al (×2); C to 1 Al (×2)"}, "after": {"eV_against_the_top_on_the_structures_mesh": -0.68, "parting_Al1–O11_Å": 4.96, "bonded": "Al to 4 Al; O to 1 Al (×2); C to 1 Al (×2)"}}, "at_the_top": {"bonds_to_the_slab_Å": {"Al1–Al(s)": [2.57, 2.58], "O11–Al(s)": [1.83], "C12–Al(s)": [2.3], "C14–Al(s)": [2.08], "O19–Al(s)": [1.77]}, "own_bonds_Å": {"Al1–C2": 1.97, "C6–C10": 1.5, "C10–O11": 1.31, "C10–C12": 1.41, "C12–C14": 1.53, "C14–C15": 1.53, "C14–O19": 1.44}, "bader_charge_e": "not given, as its basins were doubtful", "work_function_eV": {"clean": 4.22, "with_it": 3.92}, "largest_move_of_a_slab_atom_Å": 0.14, "wavenumbers_cm-1": "31i 57 74 81 82 97 122 132 150 173 183 204 224 248 277 316 351 370 455 490 558 594 607 622 635 686 784 868 891 943 984 1003 1010 1051 1084 1151 1191 1337 1338 1361 1393 1396 1400 1409 1416 1430 1457 2898 2920 2928 2968 2971 2992 3008 3016 3019 3037", "structure_Å": "Al1 0.00 0.00 2.14; C2 -0.32 0.23 4.07; H3 0.23 1.10 4.47; H4 -0.04 -0.66 4.65; H5 -1.40 0.40 4.21; C6 -2.18 4.73 3.27; H7 -3.06 5.31 3.58; H8 -1.44 5.40 2.81; H9 -1.71 4.30 4.17; C10 -2.53 3.61 2.34; O11 -1.49 3.02 1.79; C12 -3.87 3.25 2.09; H13 -4.59 3.86 2.66; C14 -4.39 1.83 1.83; C15 -5.21 1.39 3.04; H16 -4.58 1.35 3.95; H17 -6.06 2.07 3.23; H18 -5.62 0.38 2.87; O19 -3.32 0.90 1.66; Al(s) -0.64 -1.40 0.08; Al(s) 1.05 1.10 0.07; Al(s) -1.40 2.64 0.01; Al(s) -3.85 4.26 0.02; Al(s) -5.44 1.87 0.04; Al(s) -3.03 0.29 0.02"}}, "run_times": ["a search for a fragment's poses with the learned potential PET-MAD (103 atoms): 947 s on 16 vCPUs (AMD EPYC).", "a search for a step's saddles with the learned potential PET-MAD (103 atoms): 1,305 s on 16 vCPUs (Intel Xeon).", "rev-vdW-DF2 search for a saddle and its ends in our DFT code, with the learned potential PET-MAD choosing the steps, 2 runs (103 atoms): 267 to 5,438 s each on 16 vCPUs (AMD EPYC, Intel Xeon).", "rev-vdW-DF2 relaxation of a slab in our DFT code (84 atoms): 53 s on 16 vCPUs (Intel Xeon).", "rev-vdW-DF2 single point on a slab in our DFT code, with a search for lower electronic states, 3 runs (84 to 103 atoms): 37 to 345 s each on 16 vCPUs (AMD EPYC, Intel Xeon).", "r²SCAN+rVV10 single point on a slab in our DFT code, with a search for lower electronic states, 2 runs (84 to 103 atoms): 130 to 331 s each on 16 vCPUs (AMD EPYC, Intel Xeon).", "optB88-vdW single point on a slab in our DFT code, with a search for lower electronic states, 2 runs (84 to 103 atoms): 55 to 73 s each on 16 vCPUs (AMD EPYC, Intel Xeon).", "RPBE single point on a slab in our DFT code, with a search for lower electronic states, 2 runs (84 to 103 atoms): 44 to 60 s each on 16 vCPUs (AMD EPYC, Intel Xeon).", "searches for saddles and their ends with a learned potential, and not DFT (103 atoms): 20 s on one shared H100.", "rev-vdW-DF2 force constants of an adsorbate by finite differences in our DFT code, 4 runs (103 atoms): 324 to 422 s each on 16 vCPUs (AMD EPYC)."]}